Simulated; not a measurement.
{"formula": "SrNi4In", "space_group": "F-43m", "property": "Bader charges", "method": {"name": "r²SCAN, with Bader's analysis of the density", "program": "our DFT code", "known_error": "In our tests on over 100 crystals, our DFT code's and VASP's mean charges of an element differed by 0.01 e in the median, and by about 0.3 e at most, in perchlorates, where our DFT code's match a calculation with all the electrons."}, "notes": ["A Bader charge is not an oxidation state: in a salt it's usually smaller, and in an alloy it also counts how the atoms share the space.", "Our own script averages the atoms' charges, and gives any maximum of the density on a bond between two like atoms of a non-metal or metalloid to those atoms.", "Electrons between the atoms, as in an electride, count as an atom's unless the density has a maximum there."], "caution": "The crystal's structure or ground state is in some doubt; see the notes after the results.", "structure": {"cell": {"a": 7.127}, "sites": [["Sr", "4a", 0, 0, 0], ["Ni", "16e", 0.623, 0.623, 0.623], ["In", "4c", 0.25, 0.25, 0.25]], "relaxed_in": "r²SCAN", "starting_structure": "a calculated one from the Alexandria database"}, "values": {"mean_charges_e": {"Sr": 1.18, "Ni": -0.36, "In": 0.28}, "mean_basin_volumes_Å3": {"Sr": 15.1, "Ni": 14.2, "In": 18.7}}, "ground_state": {"method": "r²SCAN", "program": "our DFT code", "energy_above_hull_meV_per_atom": 167, "magnetic_order": "ferromagnetic"}, "notes_on_the_results": {"notes": ["The remaining notes are on the crystal's structure and ground state.", "DFT often gives a metal weak moments that the real one lacks, so this one's may not be real."]}, "run_times": {"this_property": ["Our DFT code, r²SCAN single point with Bader charges (6 atoms, 1,024 k-points, spin-polarised): 49 s on 4 vCPUs (AMD EPYC)."]}}